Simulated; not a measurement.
{"formula": "SbSeI", "space_group": "Pnma", "property": "relaxed structure and ground state", "method": {"name": "vdW-DF3-opt2", "program": "VASP 6.6.1", "in_general": "The crystal is relaxed with density functional theory in VASP, a plane-wave PAW code, using vdW-DF3-opt2, a nonlocal van der Waals functional, with spin. DFT starts from a learned potential's guess (PET-MAD or PET-OMat) where that lies near the starting structure, and from the starting structure too where the guess goes far. A few collinear magnetic orders are tried wherever a moment survives, and the relaxation keeps the starting symmetry unless such an order lowers it. All this is at 0 K, for perfectly ordered crystals, without zero-point energy, spin–orbit coupling or a Hubbard U. VASP gives the energies, forces and stresses, and our own optimiser moves the atoms and the cell, with the stress corrected for the finite cutoff.", "caveats": ["Spin–orbit coupling, which is left out, may narrow this gap. In our tests on 207 iodides, pooled over methods from PBE and r²SCAN to hybrids and G₀W₀, it took 0.2 eV off the gap in the median, and up to 0.5."]}, "structure": {"cell": {"a": 8.696, "b": 4.137, "c": 10.486}, "sites": [["Sb", "4c", 0.1224, 0.25, 0.1285], ["Se", "4c", 0.3319, 0.25, 0.4508], ["I", "4c", 0.0162, 0.25, 0.6726]], "relaxed_in": "vdW-DF3-opt2", "starting_structure": "a measured one from the Crystallography Open Database", "before_relaxation": {"space_group": "Pnma", "cell": {"a": 8.698, "b": 4.127, "c": 10.412}, "sites": [["Sb", "4c", 0.1183, 0.25, 0.1285], ["Se", "4c", 0.3346, 0.25, 0.4518], ["I", "4c", 0.0156, 0.25, 0.6735]]}}, "values": {"volume_Å3_per_atom": 31.44, "density_g_per_cm3": 5.77, "formation_energy_eV_per_atom": -0.323, "band_gap_eV": 1.24, "least_direct_gap_eV": 1.29, "magnetic_order": "none"}, "measured": ["Measured at an unlisted temperature: a = 8.698 Å, b = 4.127 Å and c = 10.412 Å (Ibanez et al., Journal of Solid State Chemistry, 1983; COD 1008204). The relaxed volume is 0.9% larger. In the measured cell, the relaxed fractional coordinates put every atom within 0.04 Å of its measured place."], "notes_on_the_results": {"notes": ["Relaxed SbSeI: space group Pnma, 12 atoms in the primitive cell, 31.44 Å³ per atom, 5.77 g/cm³", "Neighbours: Sb has 3 Se (1 at 2.66 and 2 at 2.81 Å) and 4 I (2 at 3.18 and 2 at 3.79 Å) [1 more Se at 3.84 Å]. Se has 3 Sb (1 at 2.66 and 2 at 2.81 Å). I has 4 Sb (2 at 3.18 and 2 at 3.79 Å, the nearest two 81° apart).", "The strongest bonds, judged by their lengths, form chains, and the shortest contact between those is Se–I at 3.60 Å.", "Formation energy: −0.323 eV per atom, from rhombohedral Sb (space group R-3m), trigonal Se (space group P3_121) and solid I₂ (space group Cmce).", "Magnetism: no moments survive from a start with parallel spins.", "Band gap (vdW-DF3-opt2): 1.24 eV, indirect, from a point near k = (0, 0.01, 0.43) to a point near k = (0.37, 0, 0.43). At their nearest, the two edges' k-points lie 0.27 Å⁻¹ apart. The least direct gap is 1.29 eV, at a point near k = (0.28, 0, 0.37). Spin–orbit coupling, which is left out, may narrow this gap. In our tests on 207 iodides, pooled over methods from PBE and r²SCAN to hybrids and G₀W₀, it took 0.2 eV off the gap in the median, and up to 0.5. Here k is in the reciprocal axes of the conventional cell."]}, "run_times": {"this_calculation": ["VASP, vdW-DF3-opt2 single point (12 atoms, 12 k-points, spin-polarised, light settings): 67 s on 16 vCPUs (Intel Xeon).", "The learned potential PET-OMat, finite-difference Hessian to precondition DFT's relaxation, 2 runs (12 atoms): 12 s each on 4 vCPUs (Intel Xeon).", "VASP, vdW-DF3-opt2 relaxation, 2 runs (12 atoms): 4.2 min (60 k-points, 3 steps) and 6.1 min (12 k-points, 7 steps) on 16 vCPUs.", "VASP, vdW-DF3-opt2 single point with band energies (12 atoms, 36 k-points, bands at 221 k-points): 8.9 min on 16 vCPUs (Intel Xeon).", "Together these used 5.5 vCPU-hours."]}}